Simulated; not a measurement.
{"formula": "Au2GeSb", "space_group": "Pmmn", "property": "Mössbauer parameters", "of": {"nucleus": "121Sb"}, "method": {"name": "r²SCAN", "program": "dft", "known_error": "In our tests its isomer shifts missed 16 measured ones by 0.5 mm/s on average, and its quadrupole couplings missed 83 measured ones of various elements, three of them Sb's, by 10% in the median."}, "notes": ["The parameters are for atoms at rest. Velocities are for the γ ray of 37.13 keV. The coupling is eQVzz, for the ground level's tabulated quadrupole moment Q of −543 mb (Stone, IAEA, INDC(NDS)-0833, 2021).", "The isomer shift is against InSb, from the density at the nucleus by a straight line that is fitted to the measured shifts of 16 sites. In our tests that line put InSb itself at +0.47 mm/s, and not at zero. How well it ranks similar crystals hasn't been tested.", "Spin–orbit coupling is left out, which can move the gradients at and beside Au and Sb. In our tests it moved some heavy elements' by next to nothing, and Bi's in Bi₂Se₃ by over half."], "caution": "Some of these results are doubtful; see the notes after them.", "values": {"sites": {"Sb": {"isomer_shift_mm_per_s": -3.25, "quadrupole_coupling_mm_per_s": -1.46, "Vzz_1e21_V_per_m2": 3.32, "asymmetry": 0.41, "Vzz_axis": "along c"}}}, "structure": {"origin_choice": 2, "cell": {"a": 4.202, "b": 5.577, "c": 7.409}, "sites": [["Au", "4e", 0.25, 0.5027, 0.2282], ["Ge", "2a", 0.25, 0.25, 0.9183], ["Sb", "2b", 0.25, 0.75, 0.5863]], "relaxed_in": "r²SCAN", "starting_structure": "a calculated one from the Alexandria database"}, "ground_state": {"method": "r²SCAN", "program": "dft", "energy_above_hull_meV_per_atom": 112, "magnetic_order": "none"}, "notes_on_the_results": {"notes": ["At Sb, a coarser mesh of k-points changes the quadrupole coupling by 0.10 mm/s.", "By Löwdin's projections, Sb's valence shell holds 1.89 s and 3.35 p electrons, of which the p orbital along the axis of Vzz holds 1.11 electrons, and the two across it 1.12 each on average. These counts move charge from anions to cations, so they compare only between sites with like neighbours, and to about 0.03 electron. In our tests an imbalance of under 0.2 electron followed the gradient poorly. In a few test crystals an s electron was worth about −19 mm/s of shift, and a p electron +1."]}, "run_times": {"this_property": ["r²SCAN single point with electric field gradients, 2 runs (8 atoms): 13 s (1,056 k-points) and 17 s (2,288 k-points) on 16 vCPUs (AMD EPYC).", "r²SCAN single point (8 atoms, 540 k-points): 39 s on 4 vCPUs (AMD EPYC).", "Together these used 11 vCPU-minutes."]}}